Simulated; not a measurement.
{"formula": "Cd2Re2O7", "space_group": "Fd-3m", "property": "the elastic constants, and the bulk, shear and Young's moduli, in a hybrid", "method": {"name": "small strains in a hybrid, starting from the crystal as relaxed in r²SCANh", "program": "dft", "run_in": "r²SCANh", "in_general": "The crystal is strained slightly along each independent direction, in the hybrid that relaxed it and its own magnetic order. Each cell's atoms are relaxed on a coarse k-mesh, and r²SCAN's change of stress on a fine one corrects for that, except in a magnetic or correlated insulator, or where a strain nearly closes r²SCAN's gap. The moduli are Hill's means at 0 K. The DFT code relaxes the crystal and each strained cell's atoms, and gives the stresses. Our own scripts combine them and fit the constants.", "caveats": ["Those differ slightly, which adds to the error of any difference between the runs, and can by itself fail a check."]}, "caution": "Some of these results are doubtful; see the notes after them.", "values": {"bulk_modulus_in_GPa": null, "shear_modulus_in_GPa": null, "Young's_modulus_in_GPa": null}, "structure": {"origin_choice": 2, "cell": {"a": 10.196}, "sites": [["Cd", "16c", 0, 0, 0], ["Re", "16d", 0.5, 0.5, 0.5], ["O", "8a", 0.125, 0.125, 0.125], ["O", "48f", 0.4302, 0.125, 0.125]], "relaxed_in": "r²SCANh", "starting_structure": "a measured one from the Crystallography Open Database"}, "notes_on_the_results": {"notes": ["There are no reliable elastic constants in r²SCANh. A strained cell lies 2.0 meV per atom lower than it would if its stress were linear in the strain, so the stresses give no reliable elastic constants. That can happen where a strain lets an open shell's orbitals or spins settle into another state, or where the crystal is near an instability.", "A linear fit to the stresses all the same gives, in GPa, C₁₁ = 309, C₁₂ = 139, C₄₄ = 90.0 (atoms relaxed under strains of about 2%). Hill's mean of those gives a bulk modulus of 196 GPa and a shear modulus of 87.9 GPa. These numbers may be far off, and don't count as results."]}, "run_times": {"this_calculation": ["r²SCAN relaxation in a fixed cell for the elastic constants, 3 runs (22 atoms, 8×8×8 k-mesh, spin-polarised): from 94 s (3 steps) to 3.9 min (5 steps) on 16 vCPUs, summing to 8.4 min.", "r²SCANh relaxation in a fixed cell for the elastic constants, 3 runs (22 atoms, 16 k-points, spin-polarised): from 1.9 min (3 steps) to 8.1 min (5 steps) on 16 vCPUs, summing to 16 min.", "r²SCAN single point for the elastic constants, 5 runs (22 atoms, spin-polarised): from 11 s (16 k-points) to 17 s (3×3×3 k-mesh) on 4 vCPUs (AMD EPYC), summing to 73 s.", "r²SCAN single point for the elastic constants, 3 runs (22 atoms, 8×8×8 k-mesh, spin-polarised): 14 s to 1.8 min each on 16 vCPUs, summing to 3.5 min.", "r²SCANh single point for the elastic constants, 2 runs (22 atoms, 3×3×3 k-mesh, spin-polarised): 1.8 to 1.9 min each on 16 vCPUs (AMD EPYC).", "Together these used 8.5 vCPU-hours."]}}